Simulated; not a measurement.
{"formula": "K3WF7", "space_group": "Cm", "property": "orbital make-up of the electronic states", "method": {"name": "r²SCAN+U (U = 3 eV on W), with Löwdin's projections of the states", "program": "our DFT code", "known_error": "In our tests on eleven compounds of Cr to Ni, VASP's U, which acts on other orbitals than our DFT code's, gave the d states 1 to 9 points more of the valence edge, in one made the lowest empty state another band's, and moved the d states' centre up by up to 0.4 eV and the anion's p down by up to 0.6 in the five where those were compared, while another choice of orbitals often changes a share by 10 to 60% of itself."}, "notes": ["Our DFT code projects the states on free atoms' orbitals, made orthogonal by Löwdin's method, and our own script averages over energy, so counts and shares are approximate.", "A shell's centre is the mean energy of the middle 80% of its filled states, over all its element's atoms, and its marks are the means around their 10% and 90% points. Its count includes its share of the bonds, so a formally empty shell has one too.", "What a shell has below the lowest energy that is counted, as in the 2s bands of N, O and F, is left out, so its count can be short.", "Energies are from the valence-band top, and states are counted down to −12 eV, or −17 for K 3p. A shell may have gaps between its marks, so its centre is a mean and needn't be a level. Weight in a distant band can pull a mark far out, and the centre too.", "The U lowers the filled states of the shell that it acts on and raises the empty ones, so these figures depend on its size.", "The shares of the highest filled and the lowest empty state are means over any states that are degenerate with them. Those within 0.3 eV can differ, since a flatter band nearby can outweigh that state.", "The rest of the states lies in shells that aren't named, such as most elements' outer s, or in no orbital, as between the atoms. At the lowest empty state it is so large that the named shells are a poor description. Most metals' empty p shells aren't projected on, so their neighbours' counts and shares take in part of that weight.", "These states are calculated without spin–orbit coupling, which would split W 5d.", "The remaining notes are on the crystal's structure and ground state.", "The gap in r²SCAN+U may be too narrow, but a U on Mo or W can also open a gap in a crystal that is really a metal.", "The magnetic orders were compared without spin–orbit coupling, which is strong on W, and can change which is lowest.", "r²SCAN+U can choose the wrong magnetic order, or give one to a crystal that really has none."], "caution": "The crystal's structure or ground state is in some doubt; see the notes after the results.", "structure": {"cell": {"a": 8.725, "b": 8.435, "c": 6.494, "beta": 128.79}, "sites": [["K", "2a", 0, 0, 0], ["K", "4b", 0.0008, 0.2663, 0.4492], ["W", "2a", 0.4608, 0, 0.9032], ["F", "2a", 0.1906, 0, 0.526], ["F", "2a", 0.3105, 0, 0.0497], ["F", "2a", 0.6285, 0, 0.782], ["F", "4b", 0.1512, 0.3556, 0.2094], ["F", "4b", 0.3935, 0.2264, 0.7639]], "relaxed_in": "r²SCAN+U (U = 3 eV on W)", "starting_structure": "a calculated one from the Alexandria database"}, "values": {"filled_shells": {"K 3p": {"electrons_per_atom": 6.0, "centre_eV": -12.67, "lower_mark_eV": -12.9, "upper_mark_eV": -12.5}, "W 5d": {"electrons_per_atom": 3.3, "centre_eV": -3.79, "lower_mark_eV": -6.3, "upper_mark_eV": 0.0}, "F 2p": {"electrons_per_atom": 5.6, "centre_eV": -4.55, "lower_mark_eV": -6.1, "upper_mark_eV": -3.2}}, "shares_within_0.3_eV_of_the_valence_band_top_percent": {"W 5d": 64, "F 2p": 33, "the rest": 3}, "shares_within_0.3_eV_of_the_conduction_band_bottom_percent": {"W 5d": 53, "F 2p": 15, "the rest": 32}, "shares_of_the_highest_filled_state_percent": {"W 5d": 64, "F 2p": 34, "the rest": 2}, "shares_of_the_lowest_empty_state_percent": {"W 5d": 5, "F 2p": 2, "the rest": 93}, "other_spins_edge_below_the_valence_band_top_eV": 2.72, "other_spins_edge_above_the_conduction_band_bottom_eV": 0.18, "top_and_bottom_have_opposite_spins": false}, "ground_state": {"method": "r²SCAN+U", "program": "our DFT code", "energy_above_hull_meV_per_atom": 0, "magnetic_order": "ferromagnetic", "kind_of_order_is_decided_in_this_method": false}, "notes_on_the_results": {"notes": ["The highest energy at which K 3p holds most of the states is −12.46 eV, and the next band begins 5.80 eV above that.", "The remaining notes are on the crystal's structure and ground state.", "The lowest calculated mixture of competing phases rests on the fitted energy of W, with which that metal's compounds are usually off by 0.1 eV for each of its atoms, and seldom by over 0.3. Alloys and other metal-rich compounds of W are left out in r²SCAN+U, and one of them might lower the mixture.", "The magnetic order is undecided, since the lowest states are too close to rank with confidence.", "The gap depends on the order: in r²SCAN+U and on the same k-points, another state, with opposed spins and no net moment, has a gap that is 0.10 eV wider.", "The electrons with a U may settle in several states, and this is the lowest that a search found in this cell."]}, "run_times": {"this_property": ["Our DFT code, r²SCAN+U single point with density of states (11 atoms, 5×5×5 k-mesh, 11×11×11 k-mesh for the density of states, spin-polarised): 50 s on 16 vCPUs (AMD EPYC)."]}}